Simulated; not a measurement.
{"formula": "BaGa4Se7", "space_group": "Pc", "property": "relaxed structure and ground state", "method": {"name": "PBE0", "program": "dft", "in_general": "The crystal is relaxed with density functional theory in a plane-wave PAW code, using PBE0, a hybrid functional with a quarter of exact exchange, with spin. DFT starts from a learned potential's guess (PET-MAD or PET-OMat) where that lies near the starting structure, and from the starting structure too where the guess goes far. A few collinear magnetic orders are tried wherever a moment survives, and the relaxation keeps the starting symmetry unless such an order lowers it. All this is at 0 K, for perfectly ordered crystals, without zero-point energy, spin–orbit coupling, a Hubbard U or long-range dispersion forces. Here r²SCAN relaxes each crystal first and searches its magnetic orders. PBE0 then relaxes it again on a coarser k-mesh, and its energy is corrected to the usual mesh by the change that r²SCAN shows between the two. In HSE06, where we tested it, that leaves an error of about 2 meV per atom in an insulator, and up to 20 in a metal. Where both functionals give a crystal no moments and a gap of over 0.15 eV, and r²SCAN shows that the coarser mesh displaces its structure, that is corrected in the same way.", "caveats": ["PBE0 is meant for wide gaps. In our tests, those that it put under 5 eV were 0.5 eV too wide on average, though ZnO's and AgCl's were a little too narrow."]}, "values": {"volume_Å3_per_atom": 27.16, "density_g_per_cm3": 4.94, "formation_energy_eV_per_atom": -1.033, "band_gap_eV": 3.21, "least_direct_gap_eV": 3.21, "magnetic_order": "none"}, "structure": {"cell": {"a": 7.696, "b": 6.598, "c": 14.944, "beta": 120.81}, "sites": [["Ba", "2a", 0, 0.1317, 0], ["Ga", "2a", 0.0736, 0.3603, 0.3197], ["Ga", "2a", 0.3317, 0.1207, 0.8257], ["Ga", "2a", 0.5525, 0.3522, 0.3025], ["Ga", "2a", 0.566, 0.473, 0.0437], ["Se", "2a", 0.2359, 0.4205, 0.5017], ["Se", "2a", 0.2367, 0.4607, 0.7396], ["Se", "2a", 0.4594, 0.0264, 0.224], ["Se", "2a", 0.5701, 0.1203, 0.0082], ["Se", "2a", 0.7428, 0.4668, 0.7355], ["Se", "2a", 0.7759, 0.3692, 0.4864], ["Se", "2a", 1.0046, -0.011, 0.7769]], "relaxed_in": "PBE0", "starting_structure": "a measured one from the Crystallography Open Database", "before_relaxation": {"space_group": "Pc", "cell": {"a": 7.625, "b": 6.511, "c": 14.702, "beta": 121.24}, "sites": [["Ba", "2a", 0, 0.1465, 0], ["Ga", "2a", 0.0712, 0.3417, 0.3184], ["Ga", "2a", 0.3265, 0.1368, 0.8212], ["Ga", "2a", 0.5567, 0.3341, 0.3055], ["Ga", "2a", 0.5639, 0.4928, 0.0464], ["Se", "2a", 0.2354, 0.3901, 0.5042], ["Se", "2a", 0.2345, 0.4822, 0.7367], ["Se", "2a", 0.4666, 0.008, 0.2231], ["Se", "2a", 0.558, 0.1367, 0.0075], ["Se", "2a", 0.747, 0.4693, 0.7423], ["Se", "2a", 0.7815, 0.3494, 0.4932], ["Se", "2a", 0.9936, 0.0052, 0.7657]]}}, "measured": ["Measured at 93 K: a = 7.625 Å, b = 6.511 Å, c = 14.702 Å and β = 121.24° (Yao et al., Inorganic Chemistry, 2010; COD 4316718). The relaxed volume is 4.4% larger. In the measured cell, the relaxed fractional coordinates put every atom within 0.21 Å of its measured place."], "notes_on_the_results": {"notes": ["Relaxed BaGa₄Se₇: space group Pc, 24 atoms in the primitive cell, 27.16 Å³ per atom, 4.94 g/cm³", "Neighbours: Ba has 12 Se at 3.37 to 4.33 Å [distorted BaSe₁₂ anticuboctahedron; 1 more Se at 4.97 Å]. Ga1, Ga2, Ga3 and Ga4 have 4 Se at 2.37 to 2.50 Å [GaSe₄ tetrahedron, angles 98 to 126°]. Se1, Se3 and Se7 have 2 Ga at 2.37 to 2.40 Å (100 to 102° apart) and 2 Ba (1 at 3.46 to 3.48 and 1 at 4.06 to 4.22 Å). Se2 and Se5 have 3 Ga at 2.44 to 2.50 Å and 1 Ba at 4.05 to 4.09 Å. Se4 has 2 Ga at 2.38 and 2.39 Å (99° apart) and 1 Ba at 3.37 Å. Se6 has 2 Ga at 2.38 and 2.42 Å (102° apart) and 2 Ba at 3.67 and 3.68 Å. The shortest Ga–Ga distance is 3.64 Å.", "Formation energy: −1.033 eV per atom, from bcc Ba (space group Im-3m), α-Ga (space group Cmce) and trigonal Se (space group P3_121).", "Magnetism: no moments.", "r²SCAN had relaxed the crystal to 26.92 Å³ per atom.", "Band gap (PBE0): 3.21 eV, direct, at Γ. On this structure r²SCAN's gap is 2.11 eV, and direct. PBE0 is meant for wide gaps. In our tests, those that it put under 5 eV were 0.5 eV too wide on average, though ZnO's and AgCl's were a little too narrow."]}, "run_times": {"this_calculation": ["The learned potential PET-MAD, first guess at the structure, which DFT may not use (24 atoms): 13 s on 4 vCPUs (AMD EPYC).", "r²SCAN single point, 3 runs (24 atoms): from 32 s (18 k-points, spin-polarised) to 69 s (64 k-points) on 16 vCPUs, summing to 2.3 min.", "r²SCAN single point (24 atoms, 8 k-points): 20 s on 4 vCPUs (Intel Xeon).", "r²SCAN relaxation (24 atoms, 18 k-points, 7 steps): 37 s on 16 vCPUs (AMD EPYC).", "PBE0 relaxation (24 atoms, 8 k-points, 6 steps): 3.0 min on 16 vCPUs (AMD EPYC).", "r²SCAN single point with band energies (24 atoms, 18 k-points, bands at 44 k-points): 30 s on 16 vCPUs (AMD EPYC).", "r²SCAN single point with band energies (24 atoms, 18 k-points, bands at 5 k-points): 48 s on 4 vCPUs (Intel Xeon).", "PBE0 single point with band energies (24 atoms, 18 k-points, bands at 2 k-points): 82 s on 32 vCPUs (AMD EPYC).", "Together these used 2.5 vCPU-hours."]}}